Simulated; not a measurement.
{"formula": "NiZrF6", "space_group": "Fm-3m", "property": "relaxed structure and formation energy", "method": {"name": "r²SCAN+U (U = 2.4 eV on Ni)", "program": "dft", "known_error": "On oxides and halides with a U in our tests, it missed measured formation enthalpies by 0.03 eV per atom and volumes by 1% on average. Its competing phases and elements may have used any of our builds. Put on one zero, their energies agreed within 0.13 meV per atom in nine of ten, but about one magnetic run in fifty ended in another state."}, "notes": ["A learned potential took the relaxation's first steps, and DFT finished it. No distortion of lower symmetry was looked for, except any that an order of spins or orbitals brings, so the crystal may be unstable against one.", "The hull is built from a list of measured and predicted phases of these elements, in the same method. Most of those were relaxed by a learned potential and then loosely by DFT, which in a few left the potential's cell as it was.", "The energies of the metals with a U, and of O₂, F₂ and Cl₂, each have a shift that is fitted to measured formation enthalpies.", "In our tests on fluorides of Cr and Co, the method favoured the metal's higher valence by about 0.2 eV per metal atom, which bears on the energy above the hull.", "The formation energy is relative to Ni's fitted energy, ω-Zr (not its usual form) and F₂'s fitted energy.", "The relaxed crystal is itself among the listed phases, one from the Materials Project.", "Its gap is called direct or indirect in the zone of the magnetic cell, which is twice as large as the crystal's primitive cell and folds its bands.", "In our tests on five chlorides and bromides, the gap in r²SCAN with a U was up to 1.5 eV too narrow. We have tested no fluoride, whose gap may be several eV too narrow.", "r²SCAN+U can choose the wrong magnetic order, or give one to a crystal that really has none."], "structure": {"cell": {"a": 8.011}, "sites": [["Ni", "4a", 0, 0, 0], ["Zr", "4b", 0.5, 0.5, 0.5], ["F", "24e", 0.249, 0, 0]], "relaxed_in": "r²SCAN+U (U = 2.4 eV on Ni)", "before_relaxation": {"source": "a calculated one from the Materials Project", "space_group": "Fm-3m", "cell": {"a": 7.991}, "sites": [["Ni", "4a", 0, 0, 0], ["Zr", "4b", 0.5, 0.5, 0.5], ["F", "24e", 0.2482, 0, 0]]}}, "values": {"formation_energy_eV_per_atom": -3.381, "energy_above_hull_meV_per_atom": 23, "band_gap_eV": 5.54, "gap_is_direct": true, "least_direct_gap_eV": 5.54, "density_g_per_cm3": 3.41, "volume_Å3_per_atom": 16.07, "magnetic_order": "antiferromagnetic", "kind_of_order_is_decided_in_this_method": true, "net_moment_μB_per_formula_unit": 0.0, "dimensions_of_bonding": 3, "is_polar": false, "nearest_neighbours_Å": {"Ni–F": 1.99, "Zr–F": 2.01}, "neighbours": {"Ni": "6 F at 1.99 Å [NiF₆ octahedron]", "Zr": "6 F at 2.01 Å [ZrF₆ octahedron]", "F": "1 Ni at 1.99 Å and 1 Zr at 2.01 Å (Ni–F–Zr 180°)"}, "lowest_mixture_of_other_formulas": [{"formula": "ZrF4", "space_group": "P2_1/c", "share_of_atoms": 0.625, "formation_energy_eV_per_atom": -4.062, "structure_is_from": "the Materials Project"}, {"formula": "NiF2", "space_group": "P4_2/mnm", "share_of_atoms": 0.375, "formation_energy_eV_per_atom": -2.309, "structure_is_from": "the Materials Project"}], "energy_above_that_mixture_meV_per_atom": 23}, "notes_on_the_results": {"notes": ["Through its 6 F, Ni shares corners with 6 Zr. Through its 6 F, Zr shares corners with 6 Ni.", "Another structure of this formula, one built by analogy with a form of CoZrF₆, in space group R-3, lies 2 meV per atom below the crystal, which counts as a tie, and its volume is about 4% smaller.", "Occupations of the d shells' natural orbitals, out of 1 for each spin, with U = 2.4 eV on Ni: Ni, majority 1.00 × 5 and minority 1.00 × 3, 0.09 × 2."]}, "run_times": {"relaxation_and_ground_state": ["r²SCAN+U single point, 7 runs: from 4 s (8 atoms, 4×4×4 k-mesh, light settings) to 9 s (8 atoms, 8×8×8 k-mesh, spin-polarised) on 4 vCPUs (AMD EPYC), summing to 47 s.", "r²SCAN+U single point (16 atoms, 256 k-points, spin-polarised): 11 s on 16 vCPUs (AMD EPYC).", "r²SCAN+U relaxation (8 atoms, 4×4×4 k-mesh, spin-polarised, 5 steps): 10 s on 4 vCPUs (AMD EPYC).", "r²SCAN+U single point with band energies, 2 runs (16 atoms, 256 k-points, spin-polarised): 17 s (bands at 54 k-points) and 20 s (bands at 46 k-points) on 16 vCPUs (AMD EPYC).", "Together these used 17 vCPU-minutes."]}}